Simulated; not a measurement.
{"step": "Al(CH3)2ClI* → Al(CH3)2Cl* + I*", "face": "θ-CuAl₂(001)", "about": "Part of a network of reactions for the thermal atomic layer deposition of CuAl2 on itself. The slab was cut from the crystal at rev-vdW-DF2's lattice (a = 6.044, c = 4.870 Å), and is 7.1 Å thick, with its lowest 55% of atoms held and Al outermost. In rev-vdW-DF2 it had the lowest surface energy of 29 endings of 9 low-index faces that aren't polar, each in its smallest cell, at chemical potentials midway between those of the film's equilibria with its two neighbouring solids. In rev-vdW-DF2's tests of this slab with Cl, CO and an adatom, a finer k-mesh than the energies' moved an energy of adsorption by up to 0.07 eV (5.8%), a wider cell (where the site was the same) by 0.02 eV (1.8%), and more held layers by 0.10 eV (8.0%), where the percentages are of those energies' mean size. The film is taken to be this form of the crystal, though it may grow in another, or be amorphous.", "method": "Plane-wave PAW DFT in our DFT code. rev-vdW-DF2 made the structures and vibrations, from starts that learned potentials proposed, and r²SCAN+rVV10, optB88-vdW and RPBE are single points on those structures. optB88-vdW is close kin to rev-vdW-DF2, so their agreement shows little, and RPBE has no dispersion, so it binds large fragments too weakly. A star marks what is adsorbed. Each fragment is alone in its cell on a clean face, where a film that grows is crowded and rough. Energies are electronic, with no zero-point energy unless they say so. The slab is Al64Cu24, with its lowest 48 atoms held, in a cell of 1.46 nm² by 27.5 Å, with a dipole correction. Its k-mesh is 3×3 for structures and 3×3 for energies, which are extrapolated from a Gaussian smearing of 0.2 eV. Each energy had a search for lower electronic states. rev-vdW-DF2's also tested for a magnet, and the other methods have spin only where it found one. Wavenumbers are with the slab held still, so by the reduced mass the stretch of a bond to one of its atoms is too low, by up to about half where that atom is much the lighter. Reactants and products are each at their lowest found, and apart, from runs that aren't among those timed here. For a metal complex that any cycle doses, a whole silane, H2, O2, O3 and N2O, that is only among the forms in which it lands from the gas. Atoms count as bonded within 1.22 times the sum of their covalent radii plus 0.1 Å, and hollows of different stacking aren't told apart.", "search": "The learned potential PET-MAD began 18 scans and 40 guesses with the bonds half made, and refined the lowest, which it also tried at 24 other places. Another learned potential climbed from 32 copies of the lowest tops. DFT tried 3 of the lowest paths, and a lower one may exist. Moves between sites and conformers are taken to be faster than the step. One calculator jumped between all these structures, which is the likely cause of any warning on its trajectory's energy.", "known_errors": ["Against 15 barriers of small molecules on Ru, Rh, Ir and NiAl, derived from measurements (three are those of functionals that match molecular beams, one of them RPBE), the mean absolute error was 0.41 eV (46% of the mean size) in rev-vdW-DF2, 0.50 (55%) in r²SCAN+rVV10, 0.35 (39%) in optB88-vdW and 0.16 (18%) in RPBE. On average rev-vdW-DF2 put the 7 from the gas 0.56 eV (77%) too low, the 5 splittings on the surface 0.29 eV (31%) too low and the 3 recombinations 0.28 eV (22%) too high. In rev-vdW-DF2, 29 differences between them of over 0.2 eV (0.87 on average) were 58% off, and 86% had the right sign. So rev-vdW-DF2 missed our pass mark (0.2 eV and 25%, with differences under 50% off and 85% right in sign). RPBE met it. Trends between faces are barely tested. No measured case had a halogen, a precursor or a large ligand, or was on Mo or a silicide.", "In all 26 whole reactions that were checked against tabulated enthalpies (of metal halides, carbonyls and RuO₄), all four methods put the way from the gaseous precursor to the film too far uphill, by a mean 1.6 to 1.9 eV a molecule (47% to 57% of the mean size). Their spread doesn't show this error, and how it's shared among the steps is unknown.", "A random 162 steps were searched again on PET-MAD alone, about three times as hard and from another seed. In rev-vdW-DF2 its top was over 0.1 eV lower (about 14% of a typical barrier) in 24, and that much higher in 11. Only 10 of the lower ones were converged saddles that lead to the products, and those were at most 0.5 eV lower.", "As a test of the program alone, VASP made r²SCAN+rVV10 single points on the same structures for 1099 steps of smaller fragments without spin. Its barriers differed from our DFT code's by a mean 0.004 eV (0.6% of their mean size), and by at most 0.03."], "outcome": "The top is a saddle that was converged on DFT's forces, with a negative curvature along its mode. DFT relaxations from its two sides gave the structures before and after it. Those could stop at 0.05 eV/Å, so either may be a shelf and no true minimum.", "top_above_the_reactants_eV": {"rev-vdW-DF2": 0.07, "r²SCAN+rVV10": -0.02, "optB88-vdW": 0.13, "RPBE": 0.31, "range": "0.33 eV, 249% of their mean size (0.15 eV without RPBE)"}, "reaction_energy_eV": {"rev-vdW-DF2": -0.13, "r²SCAN+rVV10": -0.29, "optB88-vdW": -0.05, "RPBE": -0.02, "range": "0.27 eV, 220% of their mean size (0.24 eV without RPBE)", "signs": "too near zero to tell"}, "rates": {"about": "By transition-state theory, at kT/h over the highest in free energy of the top and the two sides, with no tunnelling, diffusion or count of equivalent paths. Where two fragments meet, a constant is per site, and is to be multiplied by both coverages. The adsorbate's atoms vibrate harmonically on a rigid slab, with imaginary modes and those under 50 cm⁻¹ raised to that, which understates the entropy of what is loosely bound.", "°C": [200, 300, 400], "forward": {"rev-vdW-DF2_zero_point_change_to_the_top_eV": -0.01, "rev-vdW-DF2_prefactor_over_the_top_at_300_°C_per_s": "4.7e+11", "log10_rate_constant_per_s": {"rev-vdW-DF2": [11.1, 11.2, 11.2], "r²SCAN+rVV10": [12.0, 11.9, 11.9], "optB88-vdW": [10.4, 10.6, 10.7], "RPBE": [8.5, 9.1, 9.4], "range": [3.5, 2.8, 2.5], "range_without_RPBE": [1.6, 1.3, 1.2]}}, "backward": {"rev-vdW-DF2_zero_point_change_to_the_top_eV": 0.0, "rev-vdW-DF2_prefactor_over_the_top_at_300_°C_per_s": "3.3e+11", "log10_rate_constant_per_s": {"rev-vdW-DF2": [9.3, 9.7, 10.0], "r²SCAN+rVV10": [8.6, 9.1, 9.5], "optB88-vdW": [9.5, 9.8, 10.1], "RPBE": [8.0, 8.6, 9.1], "range": [1.5, 1.2, 1.0], "range_without_RPBE": [0.9, 0.7, 0.6]}}}, "in_rev-vdW-DF2": {"apart": {"Al(CH3)2ClI*": "Cl to 1 Al; I to 1 Al", "Al(CH3)2Cl*": "Al to 2 Al; Cl to 1 Al", "I*": "I to 2 Al"}, "along_the_path": {"before": {"eV_against_the_top_on_the_structures_mesh": -0.01, "parting_Al1–I11_Å": 3.07, "bonded": "Al to 2 Al; C to 1 Al; Cl to 1 Al; I to 1 Al"}, "top": {"eV_against_the_top_on_the_structures_mesh": 0.0, "parting_Al1–I11_Å": 3.17, "bonded": "Al to 2 Al; C to 1 Al; Cl to 1 Al; I to 1 Al"}, "after": {"eV_against_the_top_on_the_structures_mesh": -0.22, "parting_Al1–I11_Å": 4.41, "bonded": "Al to 2 Al; Cl to 1 Al; I to 2 Al"}}, "at_the_top": {"bonds_to_the_slab_Å": {"Al1–Al(s)": [2.7, 2.78], "C2–Al(s)": [2.47], "Cl10–Al(s)": [2.31], "I11–Al(s)": [2.66]}, "own_bonds_Å": {"Al1–C2": 2.07, "Al1–C6": 1.97, "Al1–Cl10": 2.42, "Al1–I11": 3.17}, "bader_charge_e": -1.13, "bader_charges_e": {"Al1": 1.93, "C2": -0.85, "C6": -0.69, "Cl10": -0.88, "I11": -0.7}, "work_function_eV": {"clean": 4.06, "with_it": 4.3}, "largest_move_of_a_slab_atom_Å": 0.3, "wavenumbers_cm-1": "21 27 39 65 80 93 102 108 151 165 181 213 221 233 253 447 500 625 654 678 702 1167 1174 1374 1375 1394 1404 2870 2928 2960 3005 3018 3030", "structure_Å": "Al1 0.00 0.00 2.41; C2 -1.54 1.36 2.65; H3 -1.45 1.21 3.75; H4 -1.33 2.43 2.49; H5 -2.60 1.15 2.45; C6 0.86 -1.05 3.85; H7 0.40 -0.81 4.82; H8 0.75 -2.13 3.69; H9 1.93 -0.81 3.90; Cl10 1.61 1.80 2.45; I11 -2.37 -2.07 2.81; Al(s) 0.63 -0.94 -0.04; Al(s) -1.34 1.04 0.21; Al(s) 1.83 2.06 0.16; Al(s) -2.33 -2.09 0.15"}}, "doubts": ["Some of these results are doubtful; see the notes after them."], "notes_on_the_results": {"doubts": ["On a rigid slab the saddle has no imaginary mode, so its lowest one is left out of the rates."]}, "run_times": ["a search for a fragment's poses with the learned potential PET-MAD (99 atoms): 742 s on 16 vCPUs (AMD EPYC).", "a search for a step's saddles with the learned potential PET-MAD (99 atoms): 1,281 s on 16 vCPUs (AMD EPYC).", "rev-vdW-DF2 search for a saddle and its ends in our DFT code, with the learned potential PET-MAD choosing the steps, 2 runs (99 atoms): 495 to 5,609 s each on 16 vCPUs (AMD EPYC).", "rev-vdW-DF2 relaxation of a slab in our DFT code (88 atoms): 45 s on 16 vCPUs (AMD EPYC).", "rev-vdW-DF2 single point on a slab in our DFT code, with a search for lower electronic states, 3 runs (88 to 99 atoms): 40 to 394 s each on 16 vCPUs (AMD EPYC).", "r²SCAN+rVV10 single point on a slab in our DFT code, with a search for lower electronic states, 2 runs (88 to 99 atoms): 124 to 289 s each on 16 vCPUs (AMD EPYC).", "optB88-vdW single point on a slab in our DFT code, with a search for lower electronic states, 2 runs (88 to 99 atoms): 56 to 93 s each on 16 vCPUs (AMD EPYC).", "RPBE single point on a slab in our DFT code, with a search for lower electronic states, 2 runs (88 to 99 atoms): 32 to 60 s each on 16 vCPUs (AMD EPYC).", "searches for saddles and their ends with a learned potential, and not DFT (99 atoms): 27 s on one shared H100.", "rev-vdW-DF2 force constants of an adsorbate by finite differences in our DFT code, 2 runs (99 atoms): 1,279 to 1,544 s each on 16 vCPUs (AMD EPYC)."]}